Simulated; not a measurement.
{"property": "binding energies and charge levels of a defect pair", "host": "wurtzite GaN", "formula": "GaN", "space_group": "P6_3mc", "defect": "Sn on a site of Ga next to a vacancy of N", "symbol": "Sn_Ga–v_N", "method": "The defects' values and the gaps are calculated by DFT, and not measured. The main ones are the hybrid HSE06's, with r²SCAN's beside them where those were obtained. The program is the DFT code, a plane-wave PAW code, at 420 eV, with one mean-value k-point in each supercell. In every functional the cell is held at r²SCAN's lattice, and the host's sites and the distances between them are r²SCAN's. At each charge r²SCAN relaxed many starts in the small cell (sites, bonds made or broken, spins and random moves), and the best of those in the main cell. HSE06 then relaxed the best few at the charges that might be stable, with further starts where a carrier might settle on one atom. Charged cells have Kumagai and Oba's correction (Phys. Rev. B 89, 195205), by our own code, with the static permittivity. Band edges are the perfect crystal's in the same functional, a hybrid's from a coarse mesh plus r²SCAN's change to a fine one, and they aren't shifted to the measured gap. As a check of the size, r²SCAN's lowest structures were relaxed again in the large cell. There is no spin–orbit coupling, dispersion term or vibrational energy. Each run's spin is collinear and fixed. Open shells with no net spin were tried only on dangling bonds in a covalent crystal, or where some moments had turned over by themselves. Holes on separate anions were mostly tried only with parallel spins, so their net spin is undecided.", "known_error": "Against 60 measured levels of pairs, most of them in Si and none a deep one in an oxide, this method's HSE06 missed by 0.09 eV on average and by at most 0.42, so close levels or spins may be in the wrong order, and 14 of the 60 came out metastable or at or beyond a band's edge. Against 18 measured binding energies HSE06 missed by 0.21 eV on average and by at most 0.74, nearly always binding too strongly. Other functionals' values weren't checked against measurements. Levels in wide-gap oxides and nitrides are probably less sure, since they move with the share of exact exchange. The large cell moved about 95% of r²SCAN's levels and bindings by 0.09 eV or less, though it tends to move a layered host's further. Searching 61 defects again, with three times the random moves, found a lower state in HSE06 for 5 of them, by 0.2 to 0.5 eV, and at 7 of 183 stable charges.", "definitions": "The two parts are nearest neighbours of their kinds of site, and an interstitial lies beside its partner or on an atom beside it. A binding energy is the separate parts' energy less the pair's, so it's positive where they attract. At a fixed charge the parts share it in the cheapest way that their counted states allow, which may leave a hole (h⁺) or an electron (e⁻) to the crystal. At a given Fermi level each has its own stable charge, and electrons come and go at that level. A neutral defect is the lowest of its neutral state and its charged ones with their carriers given to the crystal, at the band's edge or self-trapped. Each charge has the lowest sites, shape and spin that were found for it, so a level may join states on unlike sites. Levels are thermodynamic. Stable charges, structures and unlabelled values are HSE06's. A level at or just beyond an edge is of a localised state, and may lie inside the real gap, above all where HSE06's is too narrow. Another functional's values are for the same charges, from its own valence band, and may lie outside its own gap. They're left out where no such state was obtained in it, or its lowest isn't counted. A state isn't counted if a carrier has over 30% of its weight spread on the far half of the atoms, so shallow, hydrogen-like levels are missing, and such a donor or acceptor shows as charged across the gap. Nor is one in which the host breaks down at an extreme charge, by joining its anions with more holes than the parts bring or by further atoms leaving their sites, though most that have a milder charge's shape do count, as do most pairs with v_O at +2. Such states weren't searched in full. A state's energy is its cell's less the perfect cell's, with its electrons exchanged at the valence band's top and no reservoir for its atoms. Its nearest atoms are in Å from its middle. An atom's moment is the spin in its share of the cell, which can be a neighbour's dangling bond's. A small v is a vacancy.", "notes_with_values_in_HSE06_unless_they_name_another_method": [], "band_gap_eV": {"HSE06": 3.2, "r2SCAN": 2.35}, "binding_energies": {"at_fixed_charge": [{"reaction": "Sn_Ga(+1) + v_N(+1) → Sn_Ga–v_N(+2)", "binding_eV": {"HSE06": 0.31, "r2SCAN": 0.34, "r2SCAN_in_the_large_cell": 0.34}}, {"reaction": "Sn_Ga(+1) + v_N(0) → Sn_Ga–v_N(+1)", "binding_eV": {"HSE06": 0.9, "r2SCAN": 0.92, "r2SCAN_in_the_large_cell": 0.92}}, {"reaction": "Sn_Ga(+1) + v_N(-1) → Sn_Ga–v_N(0)", "binding_eV": {"HSE06": 1.53, "r2SCAN": 1.53, "r2SCAN_in_the_large_cell": 1.52}}], "by_fermi_level_in_HSE06": [{"fermi_level": "the valence band's top", "reaction": "Sn_Ga(+1) + v_N(+3) + 2 e⁻ → Sn_Ga–v_N(+2)", "binding_eV": {"HSE06": -0.54}}, {"fermi_level": "mid-gap", "reaction": "Sn_Ga(+1) + v_N(+1) → Sn_Ga–v_N(+2)", "binding_eV": {"HSE06": 0.31}}, {"fermi_level": "the conduction band's bottom", "reaction": "Sn_Ga(+1) + v_N(0) + e⁻ → Sn_Ga–v_N(0)", "binding_eV": {"HSE06": 1.54}}], "between_neutral_defects_in_HSE06": {"binding_eV": {"HSE06": 1.54}, "with_their_carriers_in_the_crystal": ["Sn_Ga(+1)"]}}, "stable_charges_in_HSE06": [2, 1, 0], "charge_transition_levels": [{"transition": "(+2/+1)", "above_valence_band_eV": {"HSE06": 2.5, "r2SCAN": 1.83, "r2SCAN_in_the_large_cell": 1.84}, "below_conduction_band_in_HSE06_eV": 0.7}, {"transition": "(+1/0)", "above_valence_band_eV": {"HSE06": 2.56, "r2SCAN": 2.0, "r2SCAN_in_the_large_cell": 2.01}, "below_conduction_band_in_HSE06_eV": 0.64}], "parts_alone": {"Sn_Ga": {"stable_charges_in_HSE06": [1], "charge_transition_levels": []}, "v_N": {"stable_charges_in_HSE06": [3, 1, 0], "charge_transition_levels": [{"transition": "(+3/+1)", "above_valence_band_eV": {"HSE06": 0.43, "r2SCAN": -0.14, "r2SCAN_in_the_large_cell": -0.13}, "below_conduction_band_in_HSE06_eV": 2.77}, {"transition": "(+1/0)", "above_valence_band_eV": {"HSE06": 3.09, "r2SCAN": 2.42, "r2SCAN_in_the_large_cell": 2.42}, "below_conduction_band_in_HSE06_eV": 0.11}], "levels_of_metastable_charges_between": [{"transition": "(+3/+2)", "above_valence_band_eV": {"HSE06": 0.47, "r2SCAN": -0.13, "r2SCAN_in_the_large_cell": -0.11}, "below_conduction_band_in_HSE06_eV": 2.73}, {"transition": "(+2/+1)", "above_valence_band_eV": {"HSE06": 0.38, "r2SCAN": -0.15, "r2SCAN_in_the_large_cell": -0.14}, "below_conduction_band_in_HSE06_eV": 2.81}], "levels_at_or_just_beyond_an_edge_in_HSE06": [{"transition": "(0/-1)", "above_valence_band_eV": {"HSE06": 3.19, "r2SCAN": 2.61, "r2SCAN_in_the_large_cell": 2.61}, "below_conduction_band_in_HSE06_eV": 0.01}]}}, "states": [{"method": "HSE06", "charge": 4, "stable_for_fermi_levels_eV": null, "net_spin_μB": 0, "structure": "One Sn lies 0.64 Å from a 4-fold site of Ga, with 4 N at 1.99 to 2.38 Å. A 4-fold site of N is empty, 2.59 Å from the Sn.", "energy_eV": {"HSE06": -1859.057}, "of_which_Kumagai_Oba_correction_eV": 2.632}, {"method": "HSE06", "charge": 2, "stable_for_fermi_levels_eV": [0.0, 2.5], "net_spin_μB": 0, "structure": "One Sn lies on a 4-fold site of Ga, with 3 N at 2.09 to 2.10 Å. A 4-fold site of N is empty, 1.66 Å from the Sn.", "energy_eV": {"HSE06": -1860.324}, "of_which_Kumagai_Oba_correction_eV": 0.709, "nearest_atoms": ["Sn 0.00 -0.78 0.27", "N -1.63 -1.96 -0.29", "N 1.63 -1.97 -0.29", "N 0.00 -1.03 2.35", "Ga 1.77 1.79 0.45", "Ga -1.77 1.79 0.45", "Ga 0.00 0.77 -2.51"], "next_state_found": {"method": "HSE06", "higher_by_eV": {"HSE06": 0.1}, "net_spin_μB": 0, "structure": "One Sn lies on a 4-fold site of Ga, with 3 N at 2.08 Å. A 4-fold site of N is empty, 1.67 Å from the Sn."}}, {"method": "HSE06", "charge": 1, "stable_for_fermi_levels_eV": [2.5, 2.56], "net_spin_μB": 1, "structure": "One Sn lies 0.34 Å from a 4-fold site of Ga, with 3 N at 2.10 to 2.13 Å. A 4-fold site of N is empty, 1.63 Å from the Sn. Its largest moments, in μB, are 0.18 on Ga, 0.14 on Ga, 0.13 on Ga and 0.12 on Sn.", "energy_eV": {"HSE06": -1857.828}, "of_which_Kumagai_Oba_correction_eV": 0.198, "nearest_atoms": ["Sn -0.63 -0.42 0.29", "Ga 0.61 2.35 0.30", "Ga 2.25 -0.63 0.44", "Ga 0.62 0.51 -2.37", "N -0.95 -2.41 -0.33", "N -0.94 -0.48 2.37", "N -2.50 0.43 -0.29"], "next_state_found": {"method": "HSE06", "higher_by_eV": {"HSE06": 0.06}, "net_spin_μB": 1, "structure": "One Sn lies on a 4-fold site of Ga, with 3 N at 2.09 to 2.11 Å. A 4-fold site of N is empty, 1.79 Å from the Sn. Its largest moments, in μB, are 0.21 on Sn, 0.15 on Ga and 0.12 on Ga."}}, {"method": "HSE06", "charge": 0, "stable_for_fermi_levels_eV": [2.56, 3.2], "net_spin_μB": 0, "structure": "One Sn lies 0.35 Å from a 4-fold site of Ga, with 3 N at 2.10 to 2.16 Å. A 4-fold site of N is empty, 1.70 Å from the Sn.", "energy_eV": {"HSE06": -1855.268}, "of_which_Kumagai_Oba_correction_eV": 0, "nearest_atoms": ["Sn -0.62 -0.48 0.33", "Ga 0.63 2.29 0.07", "Ga 0.63 0.70 -2.21", "Ga 2.15 -0.58 0.41", "N -0.99 -2.43 -0.37", "N -0.99 -0.45 2.41", "N -2.46 0.46 -0.30"], "next_state_found": {"method": "HSE06", "higher_by_eV": {"HSE06": 0.04}, "net_spin_μB": 0, "structure": "One Sn lies 0.30 Å from a 4-fold site of Ga, with 3 N at 2.11 to 2.12 Å. A 4-fold site of N is empty, 1.75 Å from the Sn."}}, {"method": "HSE06", "charge": -1, "stable_for_fermi_levels_eV": null, "net_spin_μB": 1, "structure": "One Sn lies 0.64 Å from a 4-fold site of Ga, with 3 N at 2.22 to 2.28 Å and 3 Ga at 2.63 to 2.77 Å. A 4-fold site of N is empty, 1.31 Å from the Sn. Its largest moments, in μB, are 0.29 on Ga and 0.16 on Sn.", "energy_eV": {"HSE06": -1851.933}, "of_which_Kumagai_Oba_correction_eV": 0.132}, {"method": "HSE06", "charge": -2, "stable_for_fermi_levels_eV": null, "net_spin_μB": 0, "structure": "One Sn lies 0.79 Å from a 4-fold site of Ga, with 3 N at 2.35 to 2.37 Å and 3 Ga at 2.56 to 2.57 Å. A 4-fold site of N is empty, 1.16 Å from the Sn.", "energy_eV": {"HSE06": -1848.472}, "of_which_Kumagai_Oba_correction_eV": 0.596}], "search": {"charges_tried": [-2, -1, 0, 1, 2, 3, 4, 5, 6], "r2SCAN_relaxations_in_the_small_cell": 365, "r2SCAN_relaxations_in_the_main_cell": 44, "HSE06_relaxations": 18}, "host_crystal": {"lattice": "relaxed in r²SCAN", "primitive_cell_Å": ["3.1830 0.0000 0.0000", "-1.5915 2.7566 0.0000", "0.0000 0.0000 5.1833"], "atoms_Å": ["Ga 0.0000 1.8377 0.0001", "Ga 1.5915 0.9189 2.5917", "N 0.0000 1.8377 1.9530", "N 1.5915 0.9189 4.5447"], "static_permittivity_in_r2SCAN_xx_yy_zz": [9.6, 9.6, 10.6], "supercells": {"small": {"atoms": 72, "nearest_image_Å": 9.9}, "main": {"atoms": 156, "nearest_image_Å": 12.6, "matrix": [[3, -1, 1], [-2, -3, 2], [1, -2, -2]], "k_point": [0.23, 0.27, 0.25]}, "large": {"atoms": 312, "nearest_image_Å": 16.4}}}, "run_times": ["search of many r²SCAN relaxations, four at a time, in the small cell, 14 runs (71 to 72 atoms): 429 to 1,078 s each on 16 vCPUs (AMD EPYC, Intel Xeon).", "r²SCAN relaxation, in the main cell, 50 runs: 49 to 358 s each on 8 vCPUs (AMD EPYC, Intel Xeon).", "HSE06 band edges, in the primitive cell (4 atoms): 11 s on 32 vCPUs (AMD EPYC).", "r²SCAN band edges, in the primitive cell, 2 runs (4 atoms): 6 to 9 s each on 32 vCPUs (AMD EPYC).", "HSE06 relaxation, in the main cell, 19 runs: 6 to 18 s each on one H100.", "r²SCAN relaxation, in the large cell: 58 s on 32 vCPUs (AMD EPYC).", "r²SCAN relaxation, in the large cell, 5 runs: 6 to 9 s each on one H100."]}